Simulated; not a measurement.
{"formula": "BiB3O6", "space_group": "C2", "property": "the electronic and static permittivities, Born charges and optical vibrations at Γ", "method": {"name": "the dielectric response, starting from the crystal as relaxed in PBE", "program": "our DFT code", "run_in": "PBE", "as_run": ["Our DFT code calculated the response to a field and the vibrations at Γ by perturbation theory in PBE, for the relaxed crystal."], "by_quantity": ["birefringence: PBE, of the electrons alone, at long wavelengths; in size", "refractive index: PBE, of the electrons alone, at long wavelengths"], "in_general": "Perturbation theory gives the electronic permittivity and, except in most magnets, the Born charges. Where it can't take the ground state's functional, another stands in. Harmonic vibrations give the ions' part. Against measurements, r²SCAN's electronic permittivity was typically 5% off (HSE06's 2%), at worst 31% high or 66% low, and the top frequency 3%. Across 120 crystals, r²SCAN's static permittivity was typically 4% off below 20, and 21% above. Our DFT code gives the electrons' response and force constants. A repeat uses VASP. Our own scripts take slopes where runs give only forces or Berry phases, impose symmetry and sum rules, find the modes, and apply Gonze and Lee's formulas."}, "notes": ["Our DFT code calculated the response to a field and the vibrations at Γ by perturbation theory in PBE, for the relaxed crystal."], "values": {"electronic_permittivity": 3.34, "static_permittivity": 8.3, "refractive_index": 1.828, "birefringence": 0.189, "lowest_optical_vibration_at_Γ_in_cm⁻¹": 110, "highest_vibration_at_Γ_without_the_longitudinal_shift_in_cm⁻¹": 1439, "highest_vibration_at_Γ_with_the_longitudinal_shift_in_cm⁻¹": 1485}, "structure": {"cell": {"a": 6.887, "b": 5.577, "c": 6.697, "beta": 105.04}, "sites": [["Bi", "2a", 0, 0, 0], ["B", "2b", 0, 0.7678, 0.5], ["B", "4c", 0.2516, 0.598, 0.3063], ["O", "4c", 0.0945, 0.9266, 0.6811], ["O", "4c", 0.1552, 0.6154, 0.4565], ["O", "4c", 0.2171, 0.725, 0.1234]], "relaxed_in": "PBE", "starting_structure": "a measured one from the Crystallography Open Database"}, "notes_on_the_results": {"notes": ["Electronic permittivity ε∞, with the ions held: 3.10 along b, and from 3.13 to 3.80 in the plane of a and c, with a mean of 3.34. Well below the gap and above the vibrations, the mean gives a refractive index of 1.828, and the birefringence is 0.189.", "Born charges in e, as means over directions: Bi +4.05 (principal values +3.44, +3.59 and +5.13), B1 +2.87 (principal values +2.63, +2.74 and +3.24), B2 +2.15 (principal values +0.69, +2.71 and +3.07), O1 −2.00 (principal values −2.92, −2.35 and −0.75), O2 −1.73 (principal values −3.14, −1.26 and −0.79), O3 −1.88 (principal values −3.23, −1.81 and −0.60).", "Static permittivity, with the ions free and the cell held: 5.77 along b, and from 6.84 to 12.3 in the plane of a and c, with a mean of 8.29. Of the 4.94 that the ions add to the mean, 1.50 comes from the vibration at 166 cm⁻¹ (kinetic energy 55% O, 34% Bi and 11% B) and 1.01 from that at 128 cm⁻¹ (48% O, 35% Bi and 17% B). The lowest vibration that adds 0.1 or more is at 110 cm⁻¹ (92% O), and adds 0.25. The polar vibrations' mean frequency, weighted by what each adds and taken over inverse squares, is 179 cm⁻¹.", "Optical vibrations at Γ, without the longitudinal shift, run from 110 to 1439 cm⁻¹, and number 27. The lowest one's kinetic energy is 92% O, and the highest one's 67% B and 33% O. With the field that a long polar wave brings, the highest frequency in any direction is 1485 cm⁻¹."]}, "run_times": {"this_calculation": ["Our DFT code, PBE DFPT Γ-point phonons, permittivity and Born charges with their ground state (10 atoms, 75 k-points, 144-point k-mesh for the field's response in a reduced basis): 48 s on 16 vCPUs (AMD EPYC)."]}}